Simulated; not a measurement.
{"formula": "CaB12H12", "space_group": "C2/c", "property": "refractive index and optical absorption", "method": {"name": "r²SCAN by independent particles, moved to HSE06's gap, without excitons, local fields, phonons or spin–orbit coupling", "program": "dft", "known_error": "In our tests on 54 crystals with direct gaps over 1.2 eV, it missed the refractive index measured below the gap by 3% on average, while Abbe numbers were about a quarter too high, and absorption near the edge was often only half the measured."}, "notes": ["The onsets share the error of HSE06's gap. In our tests on 19 crystals other than halides to which it gave over 6 eV, HSE06 missed the measured gap, mostly an edge of absorption, by 0.65 eV on average, and was usually too narrow.", "The remaining notes are on the crystal's structure and ground state.", "The gap in r²SCAN is typically 20 to 30% too narrow, by our tests."], "structure": {"cell": {"a": 6.922, "b": 12.485, "c": 10.693, "beta": 89.4}, "sites": [["Ca", "4e", 0, 0.1703, 0.25], ["B", "8f", 0.0371, 0.163, 0.5934], ["B", "8f", 0.083, 0.0486, 0.6868], ["B", "8f", 0.0837, 0.2783, 0.6863], ["B", "8f", 0.1586, 0.0917, 0.8378], ["B", "8f", 0.1558, 0.2336, 0.8361], ["B", "8f", 0.2307, 0.1629, 0.7005], ["H", "8f", 0.0679, 0.1628, 0.4833], ["H", "8f", 0.148, 0.0309, 0.1388], ["H", "8f", 0.1448, 0.3599, 0.6427], ["H", "8f", 0.1055, 0.3378, 0.3375], ["H", "8f", 0.2347, 0.2155, 0.1012], ["H", "8f", 0.2297, 0.4575, 0.1013]], "relaxed_in": "r²SCAN", "starting_structure": "a measured one from the Crystallography Open Database"}, "values": {"refractive_index_at_long_wavelengths": 1.83, "electronic_permittivity": 3.34, "refractive_index_at_589_nm": 1.86, "refractive_index_at_589_nm_by_polarisation": {"nearly perpendicular to the ab plane": 1.84, "along b": 1.87, "at 3° from a": 1.87}, "birefringence_at_long_wavelengths": 0.025, "birefringence_at_589_nm": 0.027, "abbe_number": 40, "onset_of_direct_absorption_at_1_per_μm_eV": 6.63, "onset_above_band_gap_eV": 0.25, "onset_of_direct_absorption_at_10_per_μm_eV": 6.93, "direct_absorption_at_589_nm_per_μm": 0, "efficiency_of_an_ideal_solar_cell_0.5_μm_thick_by_direct_absorption_percent": 0.0}, "ground_state": {"method": "r²SCAN", "program": "dft", "energy_above_hull_meV_per_atom": 0, "magnetic_order": "none"}, "notes_on_the_results": {"notes": ["Every transition is moved up by 0.83 eV, which makes the least direct gap 6.39 eV, as in HSE06. That is also its band gap, to within 0.02 eV.", "The transition across r²SCAN's least direct gap, at Γ, is weak: its Kane energy 2|p|²/m is 0.23 eV, as a mean over polarisations. The first transition at that point whose mean Kane energy is 1 eV or more lies 0.56 eV higher.", "Some polarisation reaches 1 per μm at 6.50 eV, and at 6.76 eV all of them do, a spread of 0.26 eV. The first polarisation lies at 41° from a and the last along b, 90° apart.", "Up to 13 eV, the mean ε₂, smoothed by 0.1 eV, has peaks of 6.1 at 7.6 eV, 6.2 at 8.9 eV and 5.0 at 11.2 eV."]}, "run_times": {"this_property": ["HSE06 single point with band energies (50 atoms, 18 k-points, bands at 5 k-points): 33 s on 16 vCPUs (AMD EPYC).", "r²SCAN single point with independent-particle optics, 2 runs (50 atoms, 45 k-points): 15 s (1 k-point for the optics, 95 empty bands) and 3.5 min (133 empty bands, k·p interpolation between the k-points) on 16 vCPUs (AMD EPYC).", "Together these used 70 vCPU-minutes."]}}